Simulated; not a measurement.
{"formula": "Hf2N2S", "space_group": "P-3m1", "property": "point defect", "of": {"defect": "interstitial S"}, "method": {"name": "r²SCAN supercell at one k-point, searched from several starting structures in PBEsol, corrected for its size, and set against HSE06's band edges", "program": "VASP 6.6.1, with our DFT code for the band edges and the permittivity, and pydefect 0.10.1 for the correction"}, "notes": ["Charges from 0 to −2 were calculated, in a supercell of 60 atoms whose images lie 9.6 Å apart. There, at one mean-value k-point, away from Γ, VASP relaxed twelve defect structures with PBEsol, and then, with r²SCAN, the best at each charge that the defect held. A relaxation stops, often at its first step in the second functional, once it is predicted to gain under 4 meV more in the first or 8 meV in the second, and that gain is counted. One that runs out of steps may have up to 50 meV left. The size correction (after Kumagai and Oba) uses a static permittivity of 21 to 25 by axis.", "N₂ is taken as no richer than at 1000 K and 1 bar, and all else is at 0 K.", "Only its likeliest places were calculated, so a lower one may have been missed. Only the nearest neighbours are listed, so longer bonds may be left out.", "The remaining notes are on the crystal's structure and ground state.", "A real form can lie above another if it is made at high pressure or temperature. DFT can also misrank two forms, as r²SCAN puts rutile above anatase, and hcp Co above bcc.", "The gap in r²SCAN is typically 20 to 30% too narrow, by our tests."], "caution": "Some of these results are doubtful; see the notes after them.", "values": {"host_band_gap_eV": 1.76, "stable_charges": [0], "further_charges_may_be_stable": true, "transition_levels": [], "formation_energy_with_fermi_level_at_valence_band_top_eV": {"0": 4.24}, "formation_energy_with_fermi_level_in_mid_gap_eV": 4.24, "growth_for_these_energies": {"favours_the_defect": "most", "chemical_potentials_from_elements_at_0_K_eV": {"S": -0.99}, "in_equilibrium_with": ["N₂ gas at 1000 K and 1 bar", "solid HfS₂ from the Materials Project"]}, "opposite_growth": {"chemical_potentials_from_elements_at_0_K_eV": {"S": -2.23}, "in_equilibrium_with": ["solid HfN from OQMD"], "adds_to_formation_energy_eV": 1.24}}, "structure": {"cell": {"a": 3.579, "c": 6.418}, "sites": [["Hf", "2d", "1/3", "2/3", 0.2966], ["N", "2d", "1/3", "2/3", 0.6342], ["S", "1a", 0, 0, 0]], "relaxed_in": "r²SCAN", "starting_structure": "a calculated one from the Materials Project"}, "ground_state": {"method": "r²SCAN", "program": "our DFT code", "energy_above_hull_meV_per_atom": 15, "magnetic_order": "none"}, "notes_on_the_results": {"notes": ["Aligned by the mean electrostatic potential, HSE06's valence-band top lies 0.36 eV below r²SCAN's, and its conduction-band bottom 0.21 eV above r²SCAN's, whose gap is 1.20 eV with the supercell's settings. These values leave out spin–orbit coupling, which hardly changes the ground state's gap. Unless it is said below, a deep level stays put while those edges move, so its depth changes by that edge's shift.", "The defect is neutral at every Fermi level, with no level in the gap.", "At a charge of 0, it has 1 S at 1.95 Å, and one S atom has moved 1.0 Å away from it.", "From its element at 0 K, whatever else that would form, it costs 0.99 eV less.", "No run was made at a positive charge, since the search stops where PBEsol shows no level of the defect's own for more holes, so such a state isn't ruled out.", "With the Fermi level at the valence-band top, the formation energy is 8.75 eV at a charge of −1 and 9.48 eV at −2. By these runs those charges are never stable, and in a larger cell the defect may not keep them.", "The remaining notes are on the crystal's structure and ground state.", "The crystal lies 15 meV per atom above another structure of this formula, one built by analogy with a form of Zr₂N₂S, in space group P6_3/mmc."], "on_the_method": {"known_error": "This sort of defect wasn't checked systematically, but donors' levels deeper than 0.1 eV were 0.4 eV from measured ones on average, and anion vacancies' 0.6 eV; formation energies were 0.5 eV off for Schottky and Frenkel pairs, nearly all in halides, and a like calculation of neutral oxygen vacancies was 0.8 eV off."}}, "run_times": {"this_property": ["Our DFT code, r²SCAN single point (5 atoms, 196 k-points): 5 s on 4 vCPUs (AMD EPYC).", "Our DFT code, HSE06 single point (5 atoms, 243 k-points): 13 s on 16 vCPUs (AMD EPYC).", "Our DFT code, r²SCAN single point with band energies (5 atoms, 320 k-points, bands at 4 k-points): 5 s on 4 vCPUs (AMD EPYC).", "Our DFT code, r²SCAN DFPT Γ-point phonons, permittivity and Born charges with their ground state (5 atoms, 243 k-points, further k-points of its own for the field's response): 32 s on 4 vCPUs (AMD EPYC).", "pydefect, finite-size charge corrections, 6 runs: 2 s each on 4 vCPUs (AMD EPYC), summing to 12 s.", "Its runs, timed or not, include those on the perfect crystal, and any on an element, but not those behind its hull of competing phases."]}}